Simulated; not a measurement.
{"formula": "Y2Co2Cu", "space_group": "Immm", "property": "surface energy and work function", "of": {"face": "(0 1 1)", "terminations": ["Cu, with Co at 1.07 Å beneath it as cut", "Co, with Y at 0.22 Å beneath it as cut"]}, "method": {"name": "r²SCAN on a slab", "program": "dft", "known_error": "In our r²SCAN tests on four faces of Fe and Ni, work functions were 0.25 to 1.0 eV too low, and Fe's mean surface energy matched measurement; other magnets' are untested."}, "notes": ["The slab was started in the crystal's magnetic order, and no other was tried at the face.", "The surface stress is rough: in our test on one face of a metal, it went from 0.8 to 1.9 N/m with the mesh and the thickness.", "The moments are sizes, for each element's outermost atoms, however deep those lie. Each is within a sphere whose radius is about 0.4 of its atom's shortest bond, so a change in that bond at the face changes the value by that alone.", "The slab's two sides differ, so its energy and stress are their means, and any pair of numbers is in the order of the terminations.", "The slab is bare and stoichiometric. A learned potential (PET-OMat) chose its cut and starting positions, from which r²SCAN relaxed it, with its middle held. A reconstruction may have been missed, and no other thickness was tried.", "The remaining notes are on the crystal's structure and ground state.", "r²SCAN puts the magnetic metals Cr, Fe and Co too low in energy beside many of their compounds, so one that has been made can seem unstable, most of all where that element is among its competing phases.", "r²SCAN can give a metal moments that are too large, or that the real one lacks, and can choose the wrong order."], "structure": {"cell": {"a": 4.381, "b": 4.801, "c": 8.573}, "sites": [["Y", "4i", 0, 0, 0.3078], ["Co", "4g", 0, 0.2546, 0], ["Cu", "2b", 0, 0.5, 0.5]], "relaxed_in": "r²SCAN", "starting_structure": "a calculated one from the Alexandria database", "slab": {"atoms": 30, "thickness_A": 12.6, "surface_cell": {"a": 4.38, "b": 9.83, "gamma": 90.0}}}, "values": {"mean_surface_energy_J_per_m2": 1.42, "work_function_eV": [3.83, 3.14], "mean_tensile_surface_stress_averaged_over_directions_N_per_m": 1.2, "outer_atoms_move_out_from_slab_middle_A": [{"Cu": -0.25}, {"Co": -0.27}], "moment_within_spheres_of_topmost_atoms_μB": [{"Co": 1.55}, {"Co": 1.62}], "their_moment_within_spheres_in_the_crystal_μB": [{"Co": 1.46}, {"Co": 1.46}]}, "ground_state": {"method": "r²SCAN", "program": "dft", "energy_above_hull_meV_per_atom": 64, "magnetic_order": "antiferromagnetic"}, "notes_on_the_results": {"notes": ["The cut breaks 18.6 Y–Cu (2.91 to 3.43 Å), 9.3 Co–Cu (2.51 Å), 9.3 Y–Co (2.91 Å), 9.3 Y–Y (3.40 Å) and 4.6 Co–Co (2.44 Å) bonds per nm², for the two new faces together.", "Another cut of this face gives 1.4 J/m²."]}, "run_times": {"this_property": ["The learned potential PET-OMat, first guess at the structure, which DFT may not use (10 atoms): 7 s on 4 vCPUs (Intel Xeon).", "The learned potential PET-OMat, screening and relaxations of candidate slabs, 3 runs (at most 96 atoms): from 45 s (1 face) to 2.6 min (13 faces) on 16 vCPUs, summing to 4.5 min.", "r²SCAN relaxation in a fixed cell (20 atoms, 72 k-points, spin-polarised, cell with vacuum, 5 steps): 3.5 min on 4 vCPUs (Intel Xeon 6975P-C).", "r²SCAN single point, 3 runs (spin-polarised): from 82 s (10 atoms, 1,248 k-points) to 14 min (20 atoms, 156 k-points, cell with vacuum) on 4 vCPUs, summing to 17 min.", "r²SCAN relaxation in a fixed cell, 4 runs (spin-polarised, cell with vacuum): from 3.4 min (40 atoms, 32 k-points, 5 steps) to 5.6 min (30 atoms, 36 k-points, 6 steps) on 16 vCPUs, summing to 17 min.", "r²SCAN single point, 5 runs (spin-polarised): from 57 s (10 atoms, 1,224 k-points) to 6.7 min (40 atoms, 72 k-points, cell with vacuum) on 16 vCPUs, summing to 19 min.", "Together these used 12 vCPU-hours.", "These runs were for 5 cuts of its faces together."]}}